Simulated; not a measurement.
{"formula": "Sr4SnSe5", "space_group": "I4", "property": "Mössbauer parameters", "of": {"nucleus": "119Sn"}, "method": {"name": "r²SCAN+rVV10", "program": "dft", "known_error": "In our tests its isomer shifts missed 27 measured ones by 0.12 mm/s on average, and its splittings were typically a quarter off, and too large for tin(II)."}, "notes": ["The parameters are for atoms at rest. Velocities are for the γ ray of 23.87 keV. The splitting has the sign of eQVzz, for the excited level's tabulated quadrupole moment Q of −132 mb (Stone, IAEA, INDC(NDS)-0833, 2021).", "The isomer shift is against CaSnO₃ or SnO₂, from the density at the nucleus by a straight line that is fitted to the measured shifts of 27 sites. How well it ranks similar crystals hasn't been tested.", "Spin–orbit coupling is left out, which can move the gradients at and beside Sn. In our tests it moved some heavy elements' by next to nothing, and Bi's in Bi₂Se₃ by over half.", "The remaining notes are on the crystal's structure and ground state.", "The gap in r²SCAN+rVV10 is typically 20 to 30% too narrow, by our tests."], "values": {"sites": {"Sn": {"isomer_shift_mm_per_s": 3.79, "quadrupole_splitting_mm_per_s": 0.97, "Vzz_1e21_V_per_m2": -11.7, "asymmetry": 0, "Vzz_axis": "along c (towards a neighbouring Se)"}}}, "structure": {"cell": {"a": 9.817, "c": 6.231}, "sites": [["Sr", "8c", 0.1011, 0.2995, 0], ["Sn", "2a", 0, 0, 0.4824], ["Se", "2a", 0, 0, 0.0397], ["Se", "8c", 0.0993, 0.2984, 0.4988]], "relaxed_in": "r²SCAN+rVV10", "starting_structure": "a calculated one from the Alexandria database"}, "ground_state": {"method": "r²SCAN+rVV10", "program": "dft", "energy_above_hull_meV_per_atom": 20, "magnetic_order": "none"}, "notes_on_the_results": {"notes": ["By Löwdin's projections, Sn's valence shell holds 1.86 s and 1.64 p electrons, of which the p orbital along the axis of Vzz holds 0.60 electrons, and the two across it 0.52 each on average. These counts move charge from anions to cations, so they compare only between sites with like neighbours, and to about 0.03 electron. In our tests an imbalance of under 0.2 electron followed the gradient poorly. In a few test crystals an s electron was worth about +3.6 mm/s of shift, and a p electron −0.4."]}, "run_times": {"this_property": ["r²SCAN+rVV10 single point with electric field gradients (10 atoms, 160 k-points): 37 s on 4 vCPUs (AMD EPYC).", "r²SCAN+rVV10 single point (10 atoms, 160 k-points): 49 s on 4 vCPUs (AMD EPYC).", "Together these used 5.7 vCPU-minutes."]}}